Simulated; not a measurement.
{"formula": "CsCeS2", "space_group": "R-3m", "property": "refractive index and optical absorption", "method": {"name": "r²SCAN+rVV10 by independent particles, moved to HSE06's gap, without excitons, local fields, phonons or spin–orbit coupling", "program": "dft", "known_error": "We have no test on magnets, and in our tests on 54 other crystals with direct gaps over 1.2 eV, it missed the refractive index measured below the gap by 3% on average."}, "notes": ["Spin–orbit coupling, which is left out, splits a partly filled f shell, and may change the gap and this spectrum markedly.", "The onsets share the error of HSE06's gap. We have no test on such magnets, and in our tests on 44 magnetic insulators of 3d metals HSE06 missed the measured gap by 0.7 eV on average.", "Coordinates of k are in the reciprocal axes of the conventional cell.", "The remaining notes are on the crystal's structure and ground state.", "r²SCAN leaves the 4f electron of trivalent Ce at the Fermi level, which can make an insulator a metal. A partly filled 4f shell has several states in r²SCAN, and a calculation can end in one that is up to 0.1 eV per atom above the lowest.", "Beside the open 4f shell of trivalent Ce, Eu or Yb, the gap in r²SCAN+rVV10 usually opens at the 4f levels, and was 4 to 8 times too narrow in our tests on five oxides.", "r²SCAN+rVV10 can choose the wrong magnetic order, or give one to a crystal that really has none."], "caution": "Some of these results are doubtful; see the notes after them.", "values": {"refractive_index_at_long_wavelengths": 2.01, "electronic_permittivity": 4.05, "refractive_index_at_589_nm": 2.07, "refractive_index_at_589_nm_by_polarisation": {"across c": 2.1, "along c": 2.01}, "birefringence_at_long_wavelengths": 0.072, "birefringence_at_589_nm": 0.086, "abbe_number": 20, "onset_of_direct_absorption_at_1_per_μm_eV": 2.88, "onset_above_band_gap_eV": 0.05, "onset_of_direct_absorption_at_10_per_μm_eV": 5.25, "direct_absorption_at_589_nm_per_μm": 0, "efficiency_of_an_ideal_solar_cell_0.5_μm_thick_by_direct_absorption_percent": 5.2}, "structure": {"cell": {"a": 4.258, "c": 24.072}, "sites": [["Cs", "3a", 0, 0, 0], ["Ce", "3b", 0, 0, 0.5], ["S", "6c", 0, 0, 0.2292]], "relaxed_in": "r²SCAN+rVV10", "starting_structure": "a calculated one from the Materials Project"}, "ground_state": {"method": "r²SCAN+rVV10", "program": "dft", "energy_above_hull_meV_per_atom": 0, "magnetic_order": "ferromagnetic", "kind_of_order_is_decided_in_this_method": false}, "notes_on_the_results": {"notes": ["Every transition is moved up by 2.18 eV, which makes the least direct gap 2.84 eV, as in HSE06. That is also its band gap, to within 0.02 eV.", "The transition across r²SCAN+rVV10's least direct gap, at the zone-boundary point k = (0, 0.5, 1), is weak: its Kane energy 2|p|²/m is 0.03 eV, as a mean over polarisations (0.04 across c and 0.02 along c). The first transition at that point whose mean Kane energy is 1 eV or more lies 2.29 eV higher.", "The polarisations' onsets lie close together: their spread, from where one reaches 1 per μm to where all do, is 0.05 eV.", "Up to 10 eV, the mean ε₂, smoothed, has peaks of 0.51 at 3.1 eV, 5.0 at 6.2 eV and 8.4 at 9.4 eV.", "Sunlight (AM1.5G) offers 2.9 mA/cm² above the band gap of 2.83 eV, of which a film 500 nm thick on a mirror, with no reflection at its front, absorbs 2.2. With only the radiative loss of a perfect absorber with that gap, a film's efficiency would be 5.2%. That is as uncertain as the absorption near the edge.", "The shift exceeds the gap that it corrects, so the strength of the absorption near the edge is uncertain. Where that absorption is strong, the index is uncertain too, even at long wavelengths. In a magnet one shift for all transitions is crude, and those within an ion's own shell, which colour many such crystals, are missing. r²SCAN+rVV10 misplaces the f levels of Ce, so the transitions from or to them are unreliable.", "The remaining notes are on the crystal's structure and ground state.", "The magnetic order is undecided, since the lowest states are too close to rank with confidence.", "The gap depends on the order: in r²SCAN+rVV10 and on the same k-points, another state, with opposed spins and no net moment, has a gap that is 0.05 eV wider."]}, "run_times": {"this_property": ["HSE06 single point with band energies (4 atoms, 50 k-points, bands at 3 k-points, spin-polarised): 29 s on 16 vCPUs (AMD EPYC).", "r²SCAN+rVV10 single point with independent-particle optics, 2 runs (4 atoms, 512 k-points, spin-polarised): 43 s (1 k-point for the optics, 20 empty bands) and 3.7 min (35 empty bands) on 4 vCPUs (AMD EPYC).", "Together these used 25 vCPU-minutes."]}}